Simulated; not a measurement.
{"capacitor": "A film of polar (Pca2₁) HfO₂ (001), 8 cation planes thick, at the polar bulk's lattice, between Co-ended CoSi₂(001) electrodes", "model": "It's a periodic stack at 0 K, which starts as one domain with abrupt, coherent interfaces, though the search may move their outermost anions. One slab of the electrode joins the film's top to the next image's bottom, which shorts the capacitor. The cell's area is 26.2 Å², each plane has 2 of the film's cations, and the electrodes are strained onto it. Unless a change is named, the film starts stoichiometric, with each face ending in half of a plane of O, one for each outermost cation. Polarisation is counted from the cubic fluorite's, with every O kept between its two planes of cations.", "method": "Plane-wave PAW DFT in VASP 6.6.1 at 520 eV, with 6 irreducible k-points, Gaussian smearing of 0.15 eV and no spin. For each face the learned potential PET-MAD proposed structures, from a basin-hopping search of the registry and the outermost atoms' places, at one orientation of the electrode. Where it found several low ones, they were ranked by three DFT steps each, in a film of 6 cation planes whose middle was held as in the bulk. The whole stack's atoms and its third cell vector were then relaxed in r²SCAN+rVV10, with PET-MAD proposing the steps. Every other method is a single point on that structure. A barrier is the distance from the Fermi level to the film's band edge, extrapolated to its outermost cations along the straight line of the electrostatic potential at its middle's atoms, whose slope is the field. In a polar (001) fluorite that line is fitted with a tail from each face, which falls to 31% a plane, so its field is the one that the middle would have without the faces' distortions. r²SCAN+rVV10's edges are those of a crystal that repeats the film's middle, on a Γ-centred mesh and without spin–orbit coupling. Each other method's edges are those, moved by its difference from r²SCAN+rVV10 in the bulk. r²SCAN+rVV10, PBEsol, LDA and RPBE, whose gaps are too small, are each self-consistent in the whole stack. The values with HSE06's edges keep r²SCAN+rVV10's potential and Fermi level in the stack. The polarisation is the Berry phase of the crystal that repeats the middle, and the displacement field adds the electrons' response to the film's field, by PBEsol's optical permittivity. A layer's offset is null where it lacks a fifth or more of the bulk's anions. A contact is a pair within 1.2 times the sum of its covalent radii, and isn't a bond where anions lie between two metals.", "known_errors": "These ideal interfaces miss our marks against measured ones, which are rough, oxidised and full of defects. Our 52 barriers with HSE06's edges are a mean of 0.6 eV (28%) off, counting three that we couldn't calculate as wholly wrong, and their changes between electrodes 0.47 eV (94%), with 71% of signs right. In GaN the Fermi level always came out too near the valence band, by up to 1.2 eV. In our own tests, HSE06 in the whole stack differed from its edges alone by a mean of 0.15 eV, and by up to 0.7 (25%). An electrode twice as thick moved two stacks' barriers by up to 0.07 eV (3%), and Quantum ESPRESSO matched VASP's PBEsol barriers to a mean of 0.01 eV (under 1%). The barriers' changes on switching also miss our mark. Eight are a mean of 0.7 eV (130%) from measured ones, which is worse than guessing no change. SrRuO₃'s screening length on BaTiO₃ is 2.1 and 3.4 times two measured ones. An electrode twice as thick moved two stacks' changes by 0.05 eV (14 and 10%). Faces of nearly the same energy can have very different barriers, and the search can miss a lower one. Between HfO₂, Hf₀.₅Zr₀.₅O₂ and ZrO₂ on one electrode, beyond the usual shift between those films, 30% of the barriers differed by over 0.25 eV (14% of their mean), and the worst by 2.5 eV, which can reverse the change on switching. So such a difference may come from the face that was found, and not from the film or electrode.", "numerical_checks": "The relaxation took 6 DFT points, and left a largest force of 0.021 eV/Å. With the faces' tails fitted, r²SCAN+rVV10's voltage across the film, as the top's barrier less the bottom's, is 1.65 V, where a plain line gives 1.25. A single point with spin ended with no moment over 0.05 µB. A finer k-mesh moves PBEsol's barriers by up to 0.005 eV (0.1% of its gap), and the voltage across the film from 1.514 to 1.508 V (by 0%).", "doubts": ["The electrode is strained by up to 5.6%."], "the_film's_bulk": {"lattice": "stress-free", "atoms_in_its_cell": 12, "that_cell's_r²SCAN+rVV10_edges_A": [5.221, 5.012, 5.035], "angles_deg": [90.0, 90.0, 90.0], "gaps_eV": {"r²SCAN+rVV10": 4.95, "PBEsol": 4.36, "LDA": 4.28, "RPBE": 4.54, "TASK": 5.82, "HSE06": 6.12}, "the_polar_phase's_r²SCAN+rVV10_polarisation_across_the_film_uC_per_cm2": 54.8, "its_PBEsol_optical_permittivity": 5.0}, "the_electrodes": {"crystal": "fluorite-type CoSi₂", "face": "Co-ended CoSi₂(001)", "r²SCAN+rVV10_bulk_a_b_c_A": [5.307, 5.307, 5.307], "principal_strains_to_fit_the_film_percent": [-1.6, -5.6], "atomic_planes": 7, "atoms_in_its_first_plane": {"Co": 2}}, "on_switching": {"about": "The downward state is the upward one inverted. Each polarity has its own lowest interfaces, so these include any change in their bonding or registry, which a real electrode may not follow. The effective screening length is ε₀ times the barrier's change over the displacement field's, and is negative where that bonding outweighs the imperfect screening.", "either_electrode": {"electron_barrier_with_the_polarisation_pointing_away_less_towards_it_eV": {"r²SCAN+rVV10": -1.65, "PBEsol": -1.51, "LDA": -1.5, "RPBE": -1.55, "the_methods_agree_in_sign": "yes", "PBEsol_on_a_finer_k-mesh": -1.51}, "r²SCAN+rVV10_effective_screening_length_A": -0.102}}, "polarised_upwards": {"outcome": "It stays polar, with 123% of the bulk's polarisation across its middle.", "between_the_outermost_cation_planes_A": 17.35, "barriers_at_the_bottom_and_top_eV": {"HSE06's edges on r²SCAN+rVV10's line-up": {"for_electrons": [2.19, 3.84], "for_holes": [4.01, 2.36]}, "r²SCAN+rVV10": {"for_electrons": [1.77, 3.42], "for_holes": [3.26, 1.61]}, "PBEsol": {"for_electrons": [1.56, 3.07], "for_holes": [2.9, 1.38]}, "LDA": {"for_electrons": [1.49, 2.99], "for_holes": [2.88, 1.38]}, "RPBE": {"for_electrons": [1.68, 3.23], "for_holes": [2.95, 1.4]}, "PBEsol_on_a_finer_k-mesh": {"for_electrons": [1.56, 3.06], "for_holes": [2.9, 1.39]}}, "upward_field_in_the_film_MV_per_cm": {"r²SCAN+rVV10": 9.5, "PBEsol": 8.7, "LDA": 8.7, "RPBE": 8.9}, "r²SCAN+rVV10_in_the_middle": {"upward_polarisation_of_its_structure_at_no_field_uC_per_cm2": 67.6, "upward_displacement_field_uC_per_cm2": 71.8, "strain_across_the_film_percent": -0.5}, "r²SCAN+rVV10_cation_planes_from_the_bottom": {"height_A": [0.0, 2.51, 5.02, 7.53, 10.04, 12.54, 15.0, 17.35], "cations'_offset_above_their_layer's_anions_A": [null, 0.34, 0.35, 0.35, 0.35, 0.36, 0.39, null], "that_offset_in_the_bulk_A": [0.29, 0.29, 0.29, 0.29, 0.29, 0.29, 0.29, 0.29], "states_at_the_Fermi_level_per_eV_and_cation": [0.044, 0.0032, 0.00028, 2e-05, 2.4e-05, 0.00038, 0.0052, 0.082], "nearest_phase_of_each_pair_of_neighbouring_layers": ["polar upwards", "polar upwards", "polar upwards", "polar upwards", "polar upwards", "polar upwards", "polar upwards, but distorted"], "cations'_mean_Bader_charge_e": [2.6, 2.66, 2.66, 2.66, 2.66, 2.66, 2.66, 2.41]}, "r²SCAN+rVV10_interfaces": {"bottom": {"outermost_cations_to_the_electrode's_first_plane_A": 2.42, "that_plane's_buckling_A": 0.0, "outermost_non-metals'_heights_beyond_those_cations_A": {"O": [1.26, 1.26]}, "contacts_from_the_film_to_the_electrode": [{"pair": "O–Co", "per_nm2": 15.3, "shortest_and_mean_A": [2.03, 2.03]}, {"pair": "Hf–Co", "per_nm2": 22.9, "shortest_and_mean_A": [3.22, 3.45]}], "Bader_charge_of_the_electrode's_nearer_half_e_per_nm2": 2.99, "outermost_non-metals'_mean_Bader_charges_e": {"O": -1.25}, "search": "PET-MAD relaxed 192 structures, and DFT tried 3. In J/m² over the chosen one they had 0.27, 0.00, 0.65 in r²SCAN+rVV10, roughly, and -0.03, 0.00, 0.22 on PET-MAD."}, "top": {"outermost_cations_to_the_electrode's_first_plane_A": 1.77, "that_plane's_buckling_A": 0.0, "outermost_non-metals'_heights_beyond_those_cations_A": {"O": [0.0, 0.01]}, "contacts_from_the_film_to_the_electrode": [{"pair": "O–Co", "per_nm2": 7.6, "shortest_and_mean_A": [1.91, 1.91]}, {"pair": "Hf–Co", "per_nm2": 30.6, "shortest_and_mean_A": [2.89, 3.12]}], "Bader_charge_of_the_electrode's_nearer_half_e_per_nm2": -2.12, "outermost_non-metals'_mean_Bader_charges_e": {"O": -1.27}, "search": "PET-MAD relaxed 192 structures, and DFT tried 2. In J/m² over the chosen one they had 0.00, 0.07 in r²SCAN+rVV10, roughly, and 0.00, 0.23 on PET-MAD."}}, "r²SCAN+rVV10_structure": {"formula": "O32Hf16Co8Si12", "cell_A": [[0.0, 5.012, 0.0], [-5.221, 0.0, 0.0], [0.014, 0.009, 29.892]], "atoms_x_y_z_A": "Co -0.15 0.07 -5.17; Co -2.78 2.43 -5.17; Si -4.08 3.75 -3.97; Si -1.47 3.76 -3.97; Si -1.47 1.24 -3.63; Si -4.08 1.25 -3.61; Co -0.18 2.72 -2.42; Co -2.78 4.79 -2.42; O -4.12 3.80 -1.26; O -1.51 3.71 -1.26; Hf -2.79 2.67 0.00; Hf -0.18 4.84 0.00; O -4.54 1.60 0.57; O -1.93 0.90 0.57; O -3.87 3.97 1.24; O -1.26 3.54 1.24; Hf -2.44 4.94 2.51; Hf -5.05 2.57 2.51; O -3.28 1.65 3.11; O -0.67 0.85 3.11; O -3.97 3.98 3.73; O -1.36 3.53 3.73; Hf -2.79 2.60 5.02; Hf -0.17 4.91 5.02; O -4.56 1.65 5.61; O -1.95 0.85 5.61; O -3.86 3.98 6.25; O -1.25 3.53 6.25; Hf -2.44 4.92 7.53; Hf -5.05 2.60 7.53; O -3.27 1.65 8.11; O -0.66 0.85 8.11; O -3.97 3.98 8.76; O -1.36 3.53 8.76; Hf -2.79 2.60 10.04; Hf -0.18 4.91 10.04; O -4.58 1.67 10.60; O -1.97 0.83 10.60; O -3.87 3.99 11.28; O -1.26 3.53 11.28; Hf -2.43 4.92 12.54; Hf -5.04 2.59 12.54; O -3.22 1.70 13.03; O -0.61 0.80 13.03; O -3.95 4.00 13.79; O -1.34 3.51 13.79; Hf -2.81 2.58 15.00; Hf -0.20 4.93 15.00; O -4.71 1.80 15.32; O -2.10 0.69 15.32; O -3.93 4.03 16.32; O -1.32 3.48 16.32; Hf -2.44 4.99 17.35; Hf -5.05 2.52 17.35; O -0.48 0.63 17.35; O -3.09 1.87 17.36; Co -0.15 0.00 19.12; Co -2.75 2.51 19.12; Si -1.45 3.76 20.44; Si -4.07 3.77 20.45; Si -4.07 1.26 20.49; Si -1.46 1.26 20.52; Co -0.14 2.53 21.90; Co -2.76 5.00 21.90; Si -4.06 1.26 23.24; Si -1.45 1.26 23.26; Si -4.06 3.76 23.30; Si -1.45 3.76 23.30"}}, "run_times": ["r²SCAN+rVV10 relaxation of the film's bulk crystal in VASP (12 atoms): 678 s on 32 vCPUs (AMD EPYC).", "r²SCAN+rVV10, PBEsol, LDA, RPBE, TASK band edges of the film's bulk crystal in VASP (12 atoms): 100 s on 32 vCPUs (AMD EPYC).", "HSE06 band edges of the film's bulk crystal in VASP (12 atoms): 1,671 s on 32 vCPUs (AMD EPYC).", "r²SCAN+rVV10 Berry phases and PBEsol optical permittivity of the film's bulk crystal in VASP (12 atoms): 1,045 s on 32 vCPUs (AMD EPYC).", "r²SCAN+rVV10 relaxation of an electrode's bulk crystal in VASP (12 atoms): 708 s on 16 vCPUs (AMD EPYC).", "search for an interface's structure with the learned potential PET-MAD, 2 runs (44 atoms): 280 to 402 s each on 32 vCPUs (AMD EPYC, Intel Xeon).", "first relaxation of a capacitor with the learned potential PET-MAD, 5 runs (56 to 68 atoms): 10 to 42 s each on 8 vCPUs (AMD EPYC, Intel Xeon).", "r²SCAN+rVV10 relaxation of a capacitor in VASP, with steps from PET-MAD, 5 runs (56 to 68 atoms): 854 to 2,191 s each on 32 vCPUs (AMD EPYC, Intel Xeon).", "r²SCAN+rVV10 single point of a capacitor in VASP, with Bader charges by critic2 (68 atoms): 344 s on 32 vCPUs (Intel Xeon).", "PBEsol, LDA, RPBE single points of a capacitor in VASP (68 atoms): 357 s on 32 vCPUs (AMD EPYC).", "PBEsol single point of a capacitor in VASP (68 atoms): 331 s on 32 vCPUs (AMD EPYC).", "r²SCAN+rVV10 single point of a capacitor with spin in VASP (68 atoms): 1,214 s on 32 vCPUs (AMD EPYC).", "single points of a capacitor in VASP, with no result: 410 s on 32 vCPUs (AMD EPYC).", "r²SCAN+rVV10 band edges and Berry phase of a crystal that repeats the film's middle in VASP (12 atoms): 72 s on 32 vCPUs (AMD EPYC)."]}